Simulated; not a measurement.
{"formula": "SrPd4Si12", "space_group": "Im-3", "property": "electric field gradients and quadrupole couplings", "method": {"name": "r²SCAN", "program": "our DFT code", "known_error": "In our tests on 74 crystals, 83 quadrupole couplings of various elements lay typically 10% from the measured ones, and within 25% four times in five, though small ones can be far off."}, "notes": ["The gradients are for atoms at rest. Vzz is the tensor's principal value of largest size. A coupling is the size of eQVzz/h, for the isotope's tabulated quadrupole moment Q (Stone, IAEA, INDC(NDS)-0833, 2021).", "The gradient at Pd is what is left of large parts that cancel. In our repeats of gradients over 0.3 × 10²¹ V/m² that passed our other checks, our DFT code's and VASP's sizes differed by over a quarter at 3 of 36 sites of Pd and 12 of 55 of Pt."], "caution": "Some of these results are doubtful; see the notes after them.", "values": {"sites": {"Sr": {"Vzz_1e21_V_per_m2": 0.0}, "Pd": {"Vzz_1e21_V_per_m2": 1.23, "asymmetry": 0.0, "Vzz_axis": "along ⟨111⟩", "isotope": "105Pd", "quadrupole_coupling_size_MHz": 19.6, "highest_NQR_line_MHz": 5.88}, "Si": {"Vzz_1e21_V_per_m2": -2.42, "asymmetry": 0.53}}}, "structure": {"cell": {"a": 8.395}, "sites": [["Sr", "2a", 0, 0, 0], ["Pd", "8c", 0.25, 0.25, 0.25], ["Si", "24g", 0, 0.1487, 0.3595]], "relaxed_in": "r²SCAN", "starting_structure": "a guess, made by putting other elements into a known structure and scaling its cell"}, "ground_state": {"method": "r²SCAN", "program": "our DFT code", "energy_above_hull_meV_per_atom": 193, "magnetic_order": "none"}, "notes_on_the_results": {"notes": ["At Pd, a coarser mesh of k-points changes the gradient by 24%.", "Among the atoms of Pd, Vzz lies along 4 different directions.", "By Löwdin's projections, Pd's d orbitals hold 9.19 electrons, and dxy + dx²−y² − (dxz + dyz)/2 − dz² is −0.07, with z along the axis of Vzz. These counts move charge from anions to cations, so they compare only between sites with like neighbours, and to about 0.03 electron. A positive imbalance makes Vzz more positive, but uneven p orbitals, which aren't counted, often outweigh it.", "At Si, a coarser mesh of k-points may change the gradient by up to a quarter, or by 0.04 × 10²¹ V/m² where it is small."]}, "run_times": {"this_property": ["Our DFT code, r²SCAN single point with electric field gradients (17 atoms, 9×9×9 k-mesh): 7 s on 16 vCPUs (AMD EPYC).", "Our DFT code, r²SCAN single point with electric field gradients (17 atoms, 7×7×7 k-mesh): 10 s on 4 vCPUs (AMD EPYC).", "Our DFT code, r²SCAN single point (17 atoms, 7×7×7 k-mesh): 15 s on 4 vCPUs (AMD EPYC).", "Together these used 3.5 vCPU-minutes."]}}